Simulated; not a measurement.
{"formula": "Sm3CuGeS7", "space_group": "P6_3", "property": "relaxed structure and formation energy", "method": {"name": "r²SCAN", "program": "our DFT code", "known_error": "On compounds of trivalent lanthanides with 4f in the core in our tests, it missed measured volumes by 1.5% and five formation enthalpies by 0.1 eV per atom on average. Its competing phases and elements may have used any of our builds. Put on one zero, their energies agreed within 0.13 meV per atom in nine of ten, but about one magnetic run in fifty ended in another state."}, "notes": ["A learned potential took the relaxation's first steps, and DFT finished it. No distortion of lower symmetry was looked for, except any that an order of spins or orbitals brings, so the crystal may be unstable against one.", "The hull is built from a list of measured and predicted phases of these elements, in the same method. Most of those were relaxed by a learned potential and then loosely by DFT, which in a few left the potential's cell as it was.", "A label such as S1 counts that element's sites, in the structure's order.", "Our list of phases has no other structure of this formula, so none was compared.", "Sm is calculated as trivalent, with its 4f electrons held in the core, so their moment and levels are left out. Its PAW file is pslibrary's, regenerated with an added f projector that was set by agreement with VASP.", "Holding 4f in the core leaves false steps in formation energy from one lanthanide to the next. The energy above the hull mostly cancels these steps. A frozen 4f shell overstates the lanthanides' contraction. In our r²SCAN tests against measured cells, insulators' volumes were typically 2% too large with Pr or Nd and 1 to 2% too small with Dy to Tm, against 0.5% too large with Y, La or Lu. Sm's empty 4f level may really lie below the conduction band, and narrow the gap.", "r²SCAN puts Cu's and Ag's filled d levels too high, so such a compound's gap is typically 0.6 to 1.1 eV too narrow, and can close."], "structure": {"cell": {"a": 10.057, "c": 5.826}, "sites": [["Sm", "6c", 0.1294, 0.3569, 0], ["Cu", "2a", 0, 0, 0.0389], ["Ge", "2b", "1/3", "2/3", 0.4167], ["S", "2b", "1/3", "2/3", 0.7912], ["S", "6c", 0.0933, 0.2539, 0.5257], ["S", "6c", 0.1026, 0.582, 0.2616]], "relaxed_in": "r²SCAN", "before_relaxation": {"source": "a calculated one from the Materials Project", "space_group": "P6_3", "cell": {"a": 10.062, "c": 5.818}, "sites": [["Sm", "6c", 0.1296, 0.3568, 0], ["Cu", "2a", 0, 0, 0.0338], ["Ge", "2b", "1/3", "2/3", 0.4165], ["S", "2b", "1/3", "2/3", 0.7915], ["S", "6c", 0.0934, 0.2539, 0.5236], ["S", "6c", 0.1027, 0.5817, 0.2619]]}}, "values": {"formation_energy_eV_per_atom": -1.707, "energy_above_hull_meV_per_atom": 0, "band_gap_eV": 1.99, "gap_is_direct": false, "least_direct_gap_eV": 2.22, "density_g_per_cm3": 5.28, "volume_Å3_per_atom": 21.26, "magnetic_order_without_4f_moments": "none", "dimensions_of_bonding": 3, "is_polar": true, "nearest_neighbours_Å": {"Ge–S": 2.18, "Cu–S": 2.24, "Sm–S": 2.8}, "neighbours": {"Sm": "8 S at 2.80 to 3.19 Å and 1 Cu at 3.16 Å", "Cu": "3 S at 2.24 Å, 2 Cu at 2.91 Å and 3 Sm at 3.16 Å [CuS₃ trigonal plane]", "Ge": "4 S (1 at 2.18 and 3 at 2.22 Å) [GeS₄ tetrahedron, angles 105 to 114°]", "S1": "1 Ge at 2.18 Å and 3 Sm at 3.00 Å", "S2": "1 Cu at 2.24 Å and 4 Sm at 2.80 to 3.19 Å", "S3": "1 Ge at 2.22 Å and 3 Sm (1 at 2.85, 1 at 2.95 and 1 at 3.03 Å)"}, "shortest_distances_of_other_pairs_Å": {"Sm–Ge": 3.66}, "lowest_mixture_of_other_formulas": [{"formula": "Sm12Ge5S28", "space_group": "P1", "share_of_atoms": 0.412, "formation_energy_eV_per_atom": -1.75, "structure_is_by_analogy": true}, {"formula": "Sm2S3", "space_group": "Pnma", "share_of_atoms": 0.35, "formation_energy_eV_per_atom": -2.403, "structure_is_from": "the Materials Project"}, {"formula": "Cu5Ge2S7", "space_group": "C2", "share_of_atoms": 0.233, "formation_energy_eV_per_atom": -0.427, "structure_is_by_analogy": true}, {"formula": "Ge", "share_of_atoms": 0.004}], "energy_above_that_mixture_meV_per_atom": -45}, "measured": ["Measured: band gap 2.29 eV (hexagonal, approximate).", "Measured: density 5.3768 g/cm³ (hexagonal, calculated from X-ray cell).", "Measured: density 5.382 g/cm³ (hexagonal, calculated from X-ray cell)."], "notes_on_the_results": {"notes": ["Through its 8 S, Sm shares faces with 2 Sm, edges with 4 Sm, 1 Cu and 1 Ge, and corners with 6 Sm, 2 Cu and 2 Ge. Through its 3 S, Cu shares edges with 3 Sm, and corners with 6 Sm. Through its 4 S, Ge shares edges with 3 Sm, and corners with 6 Sm.", "The formation energy is relative to rhombohedral Sm, fcc Cu, diamond Ge and orthorhombic S₈.", "The relaxed crystal is itself among the listed phases, one from the Materials Project, and the Materials Project or the COD lists a sample in its space group.", "No moments survive from a start with parallel spins.", "The band gap is indirect, from a point near k = (0, 0, 0.29) to K. The least direct gap lies at a point near k = (0.33, 0.25, 0). Here k is in the reciprocal axes of the conventional cell."]}, "run_times": {"relaxation_and_ground_state": ["The learned potential PET-OMat, first guess at the structure, which DFT may not use (24 atoms): 7 s on 4 vCPUs (AMD EPYC).", "Our DFT code, r²SCAN single point (24 atoms, 36 k-points, spin-polarised): 63 s on 4 vCPUs (AMD EPYC).", "Our DFT code, r²SCAN single point (24 atoms, 112 k-points): 16 s on 16 vCPUs (AMD EPYC).", "Our DFT code, r²SCAN relaxation (24 atoms, 36 k-points, 7 steps): 22 s on 16 vCPUs (AMD EPYC).", "Our DFT code, r²SCAN single point with band energies, 3 runs (24 atoms, 36 k-points): from 14 s (bands at 22 k-points) to 18 s (bands at 37 k-points) on 16 vCPUs (AMD EPYC), summing to 46 s.", "Together these used 27 vCPU-minutes."]}}